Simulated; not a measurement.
{"formula": "RaLa2MnS5", "space_group": "I4/mcm", "property": "band gap", "method": {"name": "HSE06, without phonons or spin–orbit coupling, but for the values that name the coupling", "program": "dft", "known_error": "In our tests on eight chalcogenides of divalent manganese, HSE06 missed the measured gap by 0.3 eV on average, and was about 1 eV too narrow in the one oxide."}, "notes": ["That is with the moments along c, and is only an estimate, since a magnet's band edges may be other states in the two methods.", "Coordinates of k are in the reciprocal axes of the conventional cell.", "The remaining notes are on the crystal's structure and ground state.", "Nearly all the compounds of Ra from which the hull is built are copies of like elements' compounds, so a missing competing phase is likelier than usual.", "r²SCAN+rVV10 can choose the wrong magnetic order, or give one to a crystal that really has none."], "structure": {"cell": {"a": 8.026, "c": 13.847}, "sites": [["Ra", "4a", 0, 0, 0.25], ["La", "8h", 0.1625, 0.6625, 0], ["Mn", "4b", 0, 0.5, 0.25], ["S", "4c", 0, 0, 0], ["S", "16l", 0.15, 0.65, 0.3658]], "relaxed_in": "r²SCAN+rVV10", "starting_structure": "a guess, made by putting other elements into another crystal's structure, with its cell estimated from like compounds, by learned potentials and a fit to DFT's volumes"}, "values": {"band_gap_eV": 2.24, "gap_type": "indirect", "valence_top_at": "Γ", "conduction_bottom_at": "zone-boundary point k = (0, 0, 1)", "least_direct_gap_eV": 2.37, "least_direct_gap_at": "zone-boundary point k = (0, 0, 1)", "band_gap_with_spin_orbit_eV": 2.21}, "ground_state": {"method": "r²SCAN+rVV10", "program": "dft", "energy_above_hull_meV_per_atom": 0, "band_gap_eV": 1.56, "band_gap_with_spin_orbit_eV": 1.53, "magnetic_order": "antiferromagnetic"}, "notes_on_the_results": {"notes": ["The gap with spin–orbit coupling is HSE06's, less the 0.03 eV that the coupling takes from the gap in r²SCAN+rVV10 on this structure."]}, "run_times": {"this_property": ["HSE06 single point with band energies (18 atoms, 16 k-points, bands at 3 k-points, spin-polarised): 63 s on 32 vCPUs (Intel Xeon)."]}}